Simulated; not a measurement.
{"material": "I4₁/amd Mo₂N(001) on Im-3m Cr(100)", "family": "joints between two conductors", "design": {"substrate": "Cr", "film": "Mo2N", "fit": 1}, "method": "One abrupt interface between two stoichiometric slabs in vacuum, at 0 K, with the film strained to the substrate. Indices are on the axes of each space group's standard setting. Each crystal was relaxed beforehand in r²SCAN+rVV10 in VASP. The learned potential PET-MAD ranked its faces and endings, and with D3 chose the arrangement, and but for magnetic metals and some other magnets set the film's thinning and inner displacements and each slab's far face, which DFT holds as they are. r²SCAN+rVV10 in our DFT code (PAW, 480 eV, dipole correction) relaxed up to 6 Å on each side of the interface, and the same atoms of each slab alone, for up to three pairs of endings. The values are those of the pair with the highest work of separation less the cost of its two cuts, which is the potential's less what the bare slabs gain in DFT.", "check_against_measurements": {"summary": "The works were compared with published values for 30 pairs. The 6 pairs of solid elements, whose values rest on estimated surface energies, were 0.27 J/m² off (root mean square), but the 24 of a metal on a carbide, nitride or boride, mostly measured as liquid drops and then raised by 28% (the median by which the solid metals' calculated surface energies exceed their liquids' measured surface tensions), were 1.3 J/m² too high on average, and their differences hardly beat predicting none (1.15 against 1.26 J/m²). The work functions of 41 faces, nearly all of elements, were 0.31 eV off, and 0.11 eV too low on average. Works between other compounds, and the distance, are unchecked. About a fifth of the library was added after this comparison: most of its magnets, ordered alloys and semimetals, every crystal of over 24 atoms, and those with Pr, Nd or a noble gas.", "properties": {"work of separation": {"bar": "missed, with an error in a change of 1.18 J/m², against a bar of 0.45 and 1.44 for predicting no change", "least_change_taken_as_resolved": "1.45 J/m²"}, "contact potential": {"bar": "missed, with an error in a change of 0.41 eV, against a bar of 0.30 and 0.82 for predicting no change", "least_change_taken_as_resolved": "0.45 eV"}}}, "warnings": ["r²SCAN makes chromium's moments several times too large, and its real order is a spin-density wave, so these values needn't be real chromium's.", "Chromium's calculated lattice constant is 2.3% over the measured one, so the strains aren't real chromium's.", "Nothing tests how far the two crystals would react in time, or whether this interface could be grown. Other faces, endings or oxygen contents can give very different values."], "substrate": {"formula": "Cr", "space_group": "Im-3m", "lattice_lengths_A": [2.951, 2.951, 2.951], "face": "(100)", "cells_in_the_ending": 1, "outer_planes_before_relaxing": "Cr, Cr at 1.5 Å, Cr at 3.0 Å", "space_group_note": "The group is that without the spins. The cell was relaxed in a magnetic order of lower symmetry.", "bare_work_function_eV": 3.84}, "film": {"formula": "Mo2N", "space_group": "I4_1/amd", "lattice_lengths_A": [4.255, 4.255, 7.913], "face": "(001)", "cells_in_the_ending": 1, "outer_planes_before_relaxing": "Mo₂N, Mo₂N at 2.1 Å", "on_the_relaxed_bare_face": "each element's outermost atom lies at a depth of 0.0 Å for N and 0.3 Å for Mo", "note": "The lattice lengths are the unstrained crystal's, and the bare levels the strained film's.", "bare_work_function_eV": 3.84}, "fit": "1 cell of Mo₂N(001) on 2 of Cr(100), with [010] along [011], in 17.4 Å² and 34 atoms; the film is strained by −1.9% and −1.9% in the plane and +4.4% along its normal", "values": {"work_of_separation_J_per_m2": 4.63, "shortest_distance_across_A": 1.97, "contact_potential_eV": -0.0}, "standard_errors": {}, "definitions": {"work_of_separation_J_per_m2": "The energy to part the interface into two relaxed slabs, with the film still strained.", "shortest_distance_across_A": "The shortest distance between an atom of the substrate and one of the film.", "contact_potential_eV": "The film's work function less the substrate's, on the bare faces that join."}, "search": ["the learned potential PET-MAD, with D3's dispersion, relaxed 32 placings, and has a work of separation of 6.45 J/m² for this one", "Cr ends, before relaxing and in one cell of its face, in Cr, Cr at 1.5 Å, Cr at 3.0 Å", "Mo₂N ends, before relaxing and in one cell of its face, in Mo₂N, Mo₂N at 2.1 Å", "the potential has no spin, and was given V in place of Cr", "in the search, magnetic Cr kept its bulk's structure throughout"], "other_endings": [], "bonding": "shortest distance across 1.97 Å (N–Cr, the film's atom first); contacts within 1.17 times their covalent radii and 0.7 Å of both atoms' shortest: N–Cr 5.7 per nm² at 1.97 Å, Mo–Cr 34.5 per nm² at 2.66–3.21 Å", "magnetism": ["bulk Cr is antiferromagnetic, with 2.7 µB on Cr, which came lowest from 3 collinear starts in VASP's r²SCAN before it was relaxed, by 293 meV for each magnetic atom; longer and non-collinear orders weren't tried, and the real crystal's may differ", "in our DFT code's spheres, which differ from VASP's, its magnetic atoms nearest the interface have 1.7 to 2.2 µB on Cr, against 3.3 µB on Cr at the bare face; inside the slab they have 2.5 µB on Cr", "Cr's cells are counted as magnetic ones, and its slab's moments needn't cancel", "with spins started as in the bulk, the joined cell has −2.1 µB, and its parts 0.0"], "moments_of_the_structures_atoms_bohr_magnetons": [-3.28, 2.65, -2.46, 2.51, -2.44, 2.46, -2.3, 2.22, -3.29, 2.65, -2.46, 2.51, -2.44, 2.45, -2.27, 1.7, 0.01, -0.01, 0.35, -0.04, 0.0, 0.01, 0.1, -0.0, 0.07, -0.04, 0.0, -0.07, 0.05, -0.02, 0.16, -0.3, 0.01, -0.41], "structure": {"cell_A": [[2.951, 2.951, 0.0], [-2.951, 2.951, 0.0], [0.0, 0.0, 35.84]], "symbols": "Cr Cr Cr Cr Cr Cr Cr Cr Cr Cr Cr Cr Cr Cr Cr Cr Mo N Mo Mo N Mo Mo N Mo Mo N Mo Mo N Mo Mo N Mo", "substrate_atoms": 16, "positions_from_the_learned_potential_A": [[1.48, 1.48, 6.74], [0.0, 0.0, 8.21], [1.48, 1.48, 9.69], [0.0, 0.0, 11.16], [1.48, 1.48, 12.64], [0.0, 0.0, 14.11], [1.48, 1.48, 15.59], [0.0, 0.0, 17.06], [1.48, 4.43, 6.74], [0.0, 2.95, 8.21], [1.48, 4.43, 9.69], [0.0, 2.95, 11.16], [1.48, 4.43, 12.64], [0.0, 2.95, 14.11], [1.48, 4.43, 15.59], [0.0, 2.95, 17.06], [-0.02, 3.03, 28.77], [1.41, 1.51, 29.1], [0.03, 5.86, 28.74], [-1.49, 1.5, 26.99], [-0.01, 2.95, 26.75], [1.46, 1.48, 26.87], [-0.0, 0.01, 24.97], [-1.48, 1.49, 24.83], [-0.01, 2.97, 24.66], [1.47, 1.49, 23.0], [-0.02, 0.02, 22.83], [-1.49, 1.49, 22.71], [-0.01, 2.97, 21.02], [1.45, 1.49, 20.91], [0.0, 5.9, 20.68], [1.47, 4.43, 18.8], [-0.0, 2.95, 19.0], [1.47, 1.48, 18.75]], "relaxed_positions_A": [[1.48, 1.48, 6.74], [0.0, 0.0, 8.21], [1.48, 1.48, 9.69], [0.0, 0.0, 11.16], [1.48, 1.48, 12.64], [-0.0, 0.0, 14.1], [1.47, 1.48, 15.58], [-0.0, 0.0, 17.01], [1.48, 4.43, 6.74], [0.0, 2.95, 8.21], [1.48, 4.43, 9.69], [0.0, 2.95, 11.16], [1.48, 4.43, 12.64], [-0.0, 2.95, 14.1], [1.47, 4.43, 15.6], [-0.0, 2.95, 16.97], [-0.01, 3.01, 28.82], [1.42, 1.5, 29.15], [0.04, 5.84, 28.79], [-1.48, 1.48, 27.04], [0.0, 2.93, 26.8], [1.46, 1.46, 26.92], [0.0, -0.01, 25.02], [-1.47, 1.47, 24.88], [-0.0, 2.95, 24.71], [1.47, 1.47, 22.9], [-0.0, -0.0, 22.92], [-1.48, 1.47, 22.78], [-0.0, 2.95, 21.02], [1.47, 1.48, 20.78], [-0.0, 5.9, 20.78], [1.47, 4.43, 18.81], [-0.0, 2.95, 18.94], [1.47, 1.48, 18.67]], "largest_force_eV_per_A": 0.075}, "run_times": ["structure search with the learned potential PET-MAD and D3 (34 atoms): 84 s on 16 vCPUs (Intel Xeon).", "r²SCAN+rVV10 relaxation of a slab in our DFT code, 3 runs (16 to 34 atoms): 14 to 966 s each on 16 vCPUs (AMD EPYC, Intel Xeon).", "r²SCAN+rVV10 single point of a slab in our DFT code, 3 runs (16 to 34 atoms): 18 to 302 s each on 16 vCPUs (Intel Xeon)."]}